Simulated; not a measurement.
{"formula": "Cs2HgO2", "space_group": "I4/mmm", "property": "Seebeck coefficient against doping and temperature", "of": {"carriers": "holes"}, "method": {"name": "Boltzmann equation at a constant relaxation time, on HSE06's bands with spin–orbit coupling, as our own script fitted them to its levels and r²SCAN's", "program": "The DFT code and BoltzTraP2 26.3.1", "known_error": "In our only tests with gaps over 1 eV in r²SCAN, on three oxides and TiCoSb, whose gaps reach 2.2 eV, it fell short of all 14 measured coefficients, typically by a third."}, "notes": ["BoltzTraP2 interpolated the bands from 233 k-points that symmetry leaves distinct, and misses further points near the edges by about 2 meV.", "Each mass is that of one parabolic band with as many holes and the same conductivity or Seebeck coefficient.", "The values without an axis are for grains of all orientations side by side.", "While one sign of carrier conducts, the coefficient depends on how the relaxation time changes with energy, and not on its length. The second set of values has scattering in proportion to the density of states, which in doped crystals missed measurements by more, nearly always falling short, and sometimes had the wrong sign.", "Doping only moves the Fermi level in the static crystal's bands, which is crude at 10²¹ per cm³. Phonon drag and polarons are left out, and whether the crystal can be so doped or so heated isn't calculated.", "The remaining notes are on the crystal's structure and ground state.", "The gap in r²SCAN+rVV10 is typically 20 to 30% too narrow, by our tests."], "caution": "Some of these results are doubtful; see the notes after them.", "values": {"net_doping_per_cm3": [1e+18, 1e+19, 1e+20, 1e+21], "seebeck_coefficient_microvolt_per_K": {"300 K": [689, 491, 297, 130], "600 K": [782, 584, 387, 196], "900 K": [823, 624, 426, 230]}, "seebeck_coefficient_with_scattering_by_density_of_states_microvolt_per_K": {"300 K": [618, 420, 228, 77], "600 K": [723, 525, 328, 150], "900 K": [781, 583, 386, 197]}, "seebeck_coefficient_by_axis_microvolt_per_K": {"a": {"300 K": [692, 494, 300, 133], "600 K": [788, 590, 393, 203], "900 K": [831, 632, 434, 238]}, "c": {"300 K": [683, 485, 290, 123], "600 K": [765, 566, 369, 176], "900 K": [796, 597, 399, 200]}}, "conductivity_over_relaxation_time_1e18_per_ohm_m_s": {"300 K": [0.016, 0.16, 1.6, 15], "600 K": [0.014, 0.14, 1.4, 13], "900 K": [0.012, 0.12, 1.2, 12]}, "conductivity_over_relaxation_time_by_axis_1e18_per_ohm_m_s": {"a": {"300 K": [0.018, 0.18, 1.8, 17], "600 K": [0.016, 0.16, 1.6, 15], "900 K": [0.014, 0.14, 1.4, 14]}, "c": {"300 K": [0.014, 0.14, 1.3, 12], "600 K": [0.011, 0.11, 1.1, 9.7], "900 K": [0.0084, 0.084, 0.84, 7.7]}}, "fermi_level_below_the_valence_band_top_eV": {"300 K": [-0.14, -0.08, -0.02, 0.07], "600 K": [-0.34, -0.22, -0.1, 0.03], "900 K": [-0.57, -0.39, -0.21, -0.02]}, "conductivity_mass_in_electron_masses": {"300 K": [1.7, 1.7, 1.7, 1.9], "600 K": [2.0, 2.0, 2.0, 2.1], "900 K": [2.3, 2.3, 2.3, 2.4]}, "seebeck_mass_in_electron_masses": {"300 K": [4.6, 4.6, 4.6, 5.0], "600 K": [4.7, 4.7, 4.7, 4.7], "900 K": [4.3, 4.3, 4.3, 4.1]}, "highest_power_factor_over_relaxation_time_1e10_W_per_m_K2_s": {"300 K": 25, "600 K": 51, "900 K": 62}, "doping_at_that_power_factor_per_cm3": {"300 K": 1e+21, "600 K": 1e+21, "900 K": 1e+21}, "seebeck_coefficient_at_that_power_factor_microvolt_per_K": {"300 K": 130, "600 K": 196, "900 K": 230}, "gap_of_these_bands_eV": 3.42}, "structure": {"cell": {"a": 4.347, "c": 14.501}, "sites": [["Cs", "4e", 0, 0, 0.3355], ["Hg", "2a", 0, 0, 0], ["O", "4e", 0, 0, 0.1354]], "relaxed_in": "r²SCAN+rVV10", "starting_structure": "a measured one from the Crystallography Open Database"}, "ground_state": {"method": "r²SCAN+rVV10", "program": "dft", "energy_above_hull_meV_per_atom": 0, "magnetic_order": "none"}, "notes_on_the_results": {"notes": ["The bands are r²SCAN's, corrected by a fit to HSE06's own levels at 48 k-points. Near the edges the fit misses a point that is left out of it by about 1 meV, on average.", "The bands have a gap of 3.42 eV, against a gap of 2.51 eV in r²SCAN with spin–orbit coupling.", "Within 0.3 eV of their top, the valence bands have maxima at the zone-boundary point k = (0.5, 0.5, 0) (2 valleys), at Γ (one valley, 0.04 eV lower), at the zone-boundary point k = (0.5, 0.5, 0.5) (2 valleys, 0.10 eV lower) and at Γ (one valley, 0.20 eV lower). Here k is in the reciprocal axes of the conventional cell. Valleys with a barrier of under 15 meV between them count as one.", "The highest power factor is sought among the dopings of 10¹⁷ to 10²¹ per cm³ that give the coefficient the carriers' own sign, and leave the Fermi level within 0.5 eV of the gap. At 300, 600 and 900 K it is still rising at one of those limits."]}, "run_times": {"this_property": ["r²SCAN single point, 2 runs (5 atoms): 4 s (64 k-points) and 6 s (288 k-points) on 4 vCPUs (AMD EPYC).", "r²SCAN single point with band energies, 2 runs (5 atoms, 64 k-points): 6 s (bands at 11 k-points) and 7 s (bands at 54 k-points) on 4 vCPUs (AMD EPYC).", "r²SCAN+SOC single point with band energies, 3 runs (5 atoms, 64 k-points): from 8 s (bands at 12 k-points) to 14 s (bands at 38 k-points) on 4 vCPUs (AMD EPYC), summing to 30 s.", "r²SCAN+SOC single point with band energies, 2 runs (5 atoms, 64 k-points): 5 s (bands at 72 k-points) and 14 s (bands at 170 k-points) on 16 vCPUs (AMD EPYC).", "Gaussian-process model of a hybrid's correction to the bands, 3 runs: 1 s each on 4 vCPUs (Intel Xeon), summing to 3 s.", "HSE06+SOC single point with band energies, 2 runs (5 atoms, 75 k-points, light settings): 38 s (bands at 16 k-points) and 47 s (bands at 20 k-points) on 16 vCPUs (AMD EPYC).", "BoltzTraP2, band interpolation and Boltzmann transport (5 atoms, 6 bands, 233 irreducible k-points): 4 s on 4 vCPUs (AMD EPYC).", "BoltzTraP2, band interpolation and search for valleys (5 atoms, 6 bands, 233 irreducible k-points): 3 s on 4 vCPUs (AMD EPYC).", "Together these used 32 vCPU-minutes."]}}